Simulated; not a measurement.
{"property": "formation energy and charge levels of a defect in a 2D semiconductor or insulator", "host": "monolayer WS₂ (2H) under 2% biaxial compression", "formula": "WS2", "defect": "an interstitial of Ni inside the layer", "symbol": "Ni_i", "series": ["Interstitials in monolayer WS₂ under 2% biaxial compression, with what is put in changing", "Ni_i in monolayer WS₂, with the biaxial strain changing"], "method": "Plane-wave PAW DFT, on a free-standing monolayer that repeats only in its plane, with no symmetry and no vibrations. r²SCAN+rVV10 made 9 rough relaxations in a cell of 48 sites at one k-point, from different sites, and from the lowest neutral shapes among 120 relaxations in a learned potential. The search had no starts from the learned potential PET-MAD. In 3,051 other cases its starts gave a neutral form over 0.1 eV (4% of a typical gap) below the other first starts' in 1.0%, and such a form of another defect in 2.4%. That test covered only neutral states.", "no_result": "No interstitial was found, since from every start the neutral atom came out of the layer or displaced another. In the lowest of their ends: One Ni lies 0.97 Å beyond the sheet's outer plane of atoms, in line with a site of W along the normal, with 3 S at 2.08 Å and 1 W at 2.55 Å.", "run_times": ["r²SCAN+rVV10 single point (48 atoms): 15 s on 4 vCPUs (AMD EPYC).", "r²SCAN+rVV10 rough relaxations of the search, up to eight in turn, in the DFT code, 2 runs (49 atoms): 138 to 1,447 s each on 4 vCPUs (AMD EPYC 9755).", "relaxations with a learned potential, and not DFT (49 atoms): 7 s on one shared H100."]}